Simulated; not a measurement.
{"formula": "MgS", "space_group": "Fm-3m", "property": "relaxed structure and ground state", "method": {"name": "optB88-vdW", "program": "VASP 6.6.1", "in_general": "The crystal is relaxed with density functional theory in VASP, a plane-wave PAW code, using optB88-vdW, a nonlocal van der Waals functional, with spin. DFT starts from a learned potential's guess (PET-MAD or PET-OMat) where that lies near the starting structure, and from the starting structure too where the guess goes far. A few collinear magnetic orders are tried wherever a moment survives, and the relaxation keeps the starting symmetry unless such an order lowers it. All this is at 0 K, for perfectly ordered crystals, without zero-point energy, spin–orbit coupling or a Hubbard U. VASP gives the energies, forces and stresses, and our own optimiser moves the atoms and the cell, with the stress corrected for the finite cutoff."}, "values": {"volume_Å3_per_atom": 17.75, "density_g_per_cm3": 2.64, "formation_energy_eV_per_atom": -1.625, "band_gap_eV": 2.81, "least_direct_gap_eV": 3.76, "magnetic_order": "none"}, "structure": {"cell": {"a": 5.217}, "sites": [["Mg", "4a", 0, 0, 0], ["S", "4b", 0.5, 0.5, 0.5]], "relaxed_in": "optB88-vdW", "starting_structure": "a measured one from the Crystallography Open Database", "before_relaxation": {"space_group": "Fm-3m", "cell": {"a": 5.203}, "sites": [["Mg", "4a", 0, 0, 0], ["S", "4b", 0.5, 0.5, 0.5]]}}, "measured": ["Measured at an unlisted temperature: a = 5.203 Å (Wyckoff, Crystal Structures, volume 1, 1963; COD 9008672). The relaxed volume is 0.8% larger."], "notes_on_the_results": {"notes": ["Relaxed MgS: space group Fm-3m, 2 atoms in the primitive cell, 17.75 Å³ per atom, 2.64 g/cm³", "Neighbours: Mg has 6 S at 2.61 Å [MgS₆ octahedron]. S has 6 Mg at 2.61 Å. The shortest Mg–Mg distance is 3.69 Å.", "Formation energy: −1.625 eV per atom, from hcp Mg (space group P6_3/mmc) and orthorhombic S₈ (space group Fddd).", "Magnetism: no moments survive from a start with parallel spins.", "Band gap (optB88-vdW): 2.81 eV, indirect, from Γ to X. The least direct gap is 3.76 eV, at Γ."]}, "run_times": {"this_calculation": ["VASP, optB88-vdW single point, 2 runs (2 atoms): 10 s (5×5×5 k-mesh, spin-polarised, light settings) and 15 s (8×8×8 k-mesh) on 16 vCPUs (AMD EPYC).", "The learned potential PET-OMat, finite-difference Hessian to precondition DFT's relaxation (2 atoms): 7 s on 4 vCPUs (AMD EPYC).", "VASP, optB88-vdW relaxation (2 atoms, 5×5×5 k-mesh, 3 steps): 16 s on 16 vCPUs (Intel Xeon).", "VASP, optB88-vdW single point with band energies (2 atoms, 6×6×6 k-mesh, bands at 114 k-points): 23 s on 16 vCPUs (AMD EPYC).", "Together these used 18 vCPU-minutes."]}}